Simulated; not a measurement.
{"title": "On fluorinated wurtzite ZnO(10-10), with 11.9 F per nm², HBr hands one Br to one Zn atom, and leaves with one of the surface's halogen atoms", "sort": "barrier of a ligand exchange", "process": "A model of a step in thermal atomic layer etching. Materials and reagents are varied systematically, so this pair needn't be a known or workable etch.", "equation": "F* + HBr → Br* + HF", "notation": "A star marks what is bound to the surface. Each gas is the one written molecule, though some would condense or form dimers, as those of Al and Ga do strongly.", "surface": "fluorinated wurtzite ZnO(10-10), with 11.9 F per nm². The reacting atom is one of the top Zn atoms, chosen for its bonds to F. It starts with 4 F and 1 O as neighbours, of which no F is terminal. Only paths that hand the ligand to that atom were searched.", "series": [{"series": "On fluorides and fluorinated surfaces, HBr hands one Br to a metal atom, and leaves with one of the surface's halogen atoms", "what_changes": "the surface", "here": "fluorinated wurtzite ZnO(10-10), with 11.9 F per nm²"}, {"series": "On fluorinated wurtzite ZnO(10-10), with 11.9 F per nm², a reagent hands one Br to one Zn atom, and leaves with one of the surface's halogen atoms", "what_changes": "the reagent", "here": "HBr"}, {"series": "On fluorinated wurtzite ZnO(10-10), with 11.9 F per nm², HL hands one L to one Zn atom, and leaves with one of the surface's halogen atoms", "what_changes": "the ligand L", "here": "Br"}], "method": {"slab": "The slab was cut from the bulk crystal, with 4 bilayers, of which the lowest 2 are held. Some of the top layer's O were each exchanged for two F, at places that were sought with the learned potential PET-MAD and ranked in r²SCAN+rVV10. That layer is an oxyfluoride, with about a quarter of the F below the surface. Its back has the same ending, which is held too. For this record DFT relaxed all but the 72 held atoms of the slab's 144 (Zn₆₄O₄₈F₃₂), in a periodic cell of 12.23 by 12.23 Å at 116° (1.34 nm²) that is 27.5 Å high.", "dft": "Plane-wave PAW DFT, with a cutoff of 570 eV (around which the plane waves fade out), the Γ point alone, Gaussian smearing of 0.02 eV and a dipole correction. Each gas is one molecule in a box, at the same cutoff. Structures were converged on r²SCAN+rVV10's own forces, to 0.03 eV/Å unless a doubt says otherwise, by our optimiser, in which a learned potential only chooses the next point. Each energy is then a single point with a search for lower electronic states, magnetic ones included. The values in HSE06-D3(BJ), rev-vdW-DF2, RPBE and ωB97M-V are such single points on r²SCAN+rVV10's structures, and not those methods' own minima or saddles. RPBE has no dispersion term, so can put a state that dispersion binds, as it does a large adsorbed molecule, far too high.", "search": "Paths were searched with the potential PET-MAD (PET-MAD-S 1.6, learned from r²SCAN without spin), with D3(BJ) added. From 16 choices of reacting atoms it relaxed 201 poses with the bonds half made, tried to climb from 33 of them to saddles, and drove the bonds from 20 other starts, and found 30 paths, repeats included. The choices were of these sorts: H goes to a bridging F of the same Zn atom; H goes to a bridging F that isn't bonded to that Zn atom. 5 of the lowest paths were then tried in DFT. The record gives one that runs downhill from the gas if there is one, and otherwise the lowest, preferring those without side reactions. Each saddle has a negative curvature in DFT, and was followed down on both sides. A lower path, or another reaction altogether, may exist. Any barrier between the gas and the path's start wasn't searched for in DFT. Where a path's products lie above its saddle, it was ranked mostly by their energy in the potential.", "zero_point_terms": "They are harmonic, from the vibrations of 9 atoms at and around the reacting bonds, with all the others held.", "warnings": "The optimiser's points go through the program's interface for dynamics, which can warn of a trajectory's energy whenever the search jumps to an unrelated structure. A real change of electronic state at a given structure shows against its single point, and is then listed as a doubt."}, "known_errors": ["This sort missed our check against the temperatures at which chlorosilanes begin to exchange Cl for F on fluoride powders, which tests only an order. Over 14 cases, the path's highest point over the free reagent in r²SCAN+rVV10 put 16 of 22 like pairs (73%) in the measured order, where the mark was 75% and chance gives 50%. No other reagent or sort of surface was tested. Si(CH₃)₄, which doesn't react, lay above SiCl₄ on 5 of the 5 fluorides that have both values, where the mark was 5 of 6. No single step's measured barrier was found.", "A search with twice the effort and another seed led DFT to a highest saddle or a product over 0.1 eV lower in 8 of 28 repeated cases (by up to 1.19 eV), and to another sort of outcome in 3. On bare oxides alone, it found a lower one in 4 of 7. A finer k-mesh changed 14 cases' energies by 0.003 eV on average (0.4% of their mean size), and by at most 0.01.", "Molecules and crystals passed our check of the changes between like cases, against measured or tabulated enthalpies, which include the vibrations that these energies lack. r²SCAN+rVV10's mean errors, with their shares of the enthalpies' mean size, were 0.17 eV (5%) for 19 sublimations of halides, 0.10 eV (9%) for 13 gaseous dimers and adducts, 0.31 eV (33%) for 9 gas reactions that each exchange two to four F for Cl (half of it from InF₃ alone) and 0.33 eV (35%) for 4 reactions that form gaseous acetylacetonates. In the first two groups its values mostly lie above the enthalpies. On r²SCAN+rVV10's structures the four shares were 4, 8, 50 and 52% in HSE06-D3(BJ); 11, 10, 39 and 46% in rev-vdW-DF2; 43, 42, 41 and 53% in RPBE; 4, 5, 35 and 24% in ωB97M-V.", "Energies are electronic ones, extrapolated to no smearing, with no zero-point, thermal or entropy terms and no spin–orbit coupling. They hold for this slab and coverage, and the slab's size wasn't varied for this case.", "No deeper bound state was searched for in this case."], "doubts": ["Some of these results are doubtful; see the notes after them."], "reacting_bonds": {"site_and_mechanism": "H goes to a bridging F of the same Zn atom", "bonds_to_form": ["Br146–Zn131", "H145–F144"], "bonds_to_break": ["H145–Br146"], "bonds_free_to_break_or_stay": ["F144–Zn131"]}, "outcome": "One saddle was found on the path. The step's largest rise is from the path's end to the products apart.", "values": [{"quantity": "barrier, for a later part of the step", "definition": "The energy of the saddle less that of the adsorbed complex.", "eV": {"r²SCAN+rVV10": 0.04, "HSE06-D3(BJ)": 0.08, "rev-vdW-DF2": 0.14, "RPBE": 0.32, "ωB97M-V": 0.06}, "agreement": "The slab's 4 methods with dispersion span 0.10 eV.", "zero_point_term_to_add_eV": {"r²SCAN+rVV10": 0.06}}, {"quantity": "saddle's energy from the gas, for a later part of the step", "definition": "The energy of the saddle less that of the reactants apart. It's negative where the saddle lies below the gas's level.", "eV": {"r²SCAN+rVV10": -0.4, "HSE06-D3(BJ)": -0.3, "rev-vdW-DF2": -0.14, "RPBE": 0.6, "ωB97M-V": -0.3}, "agreement": "The slab's 4 methods with dispersion agree on the sign, and span 0.26 eV, or 65% of r²SCAN+rVV10's value. RPBE, without dispersion, has the opposite sign to r²SCAN+rVV10.", "zero_point_term_to_add_eV": {"r²SCAN+rVV10": 0.11}}, {"quantity": "reverse barrier, for a part of the step", "definition": "The energy of the saddle less that of the path's end.", "eV": {"r²SCAN+rVV10": 0.63, "HSE06-D3(BJ)": 0.73, "rev-vdW-DF2": 0.7, "RPBE": 0.92, "ωB97M-V": 0.65}, "agreement": "The slab's 4 methods with dispersion span 0.10 eV, or 16% of r²SCAN+rVV10's value.", "zero_point_term_to_add_eV": {"r²SCAN+rVV10": 0.0}}, {"quantity": "largest rise", "definition": "Each method's own largest rise from one state to a later one, between the reactants and the products, among the states that it calculated. In r²SCAN+rVV10 it's from the path's end to the products apart.", "eV": {"r²SCAN+rVV10": 0.32, "HSE06-D3(BJ)": 0.17, "rev-vdW-DF2": 0.15, "RPBE": 0.6, "ωB97M-V": 0.26}, "agreement": "The slab's 4 methods with dispersion span 0.17 eV, or 53% of r²SCAN+rVV10's value.", "zero_point_term_to_add_eV": {"r²SCAN+rVV10": -0.06}}, {"quantity": "adsorption energy", "definition": "The energy of the adsorbed complex less that of the reactants apart. It's negative where the gas binds, before it reacts. Only places near the reacting sites were searched.", "eV": {"r²SCAN+rVV10": -0.44, "HSE06-D3(BJ)": -0.38, "rev-vdW-DF2": -0.28, "RPBE": 0.29, "ωB97M-V": -0.36}, "agreement": "The slab's 4 methods with dispersion agree on the sign, and span 0.16 eV, or 36% of r²SCAN+rVV10's value. RPBE, without dispersion, has the opposite sign to r²SCAN+rVV10.", "zero_point_term_to_add_eV": {"r²SCAN+rVV10": 0.05}}, {"quantity": "reaction energy", "definition": "The energy of the products apart less that of the reactants apart. It's negative where the step releases energy. The surface after was relaxed from this path's end, and may not be in its lowest form.", "eV": {"r²SCAN+rVV10": -0.71, "HSE06-D3(BJ)": -0.86, "rev-vdW-DF2": -0.69, "RPBE": -0.55, "ωB97M-V": -0.7}, "agreement": "The slab's 4 methods with dispersion agree on the sign, and span 0.17 eV, or 24% of r²SCAN+rVV10's value. RPBE, without dispersion, has the same sign as r²SCAN+rVV10.", "zero_point_term_to_add_eV": {"r²SCAN+rVV10": 0.05}}, {"quantity": "reaction energy before anything leaves", "definition": "The energy of the path's end less that of the reactants apart.", "eV": {"r²SCAN+rVV10": -1.03, "HSE06-D3(BJ)": -1.03, "rev-vdW-DF2": -0.84, "RPBE": -0.32, "ωB97M-V": -0.96}, "agreement": "The slab's 4 methods with dispersion agree on the sign, and span 0.19 eV, or 18% of r²SCAN+rVV10's value. RPBE, without dispersion, has the same sign as r²SCAN+rVV10.", "zero_point_term_to_add_eV": {"r²SCAN+rVV10": 0.11}}, {"quantity": "desorption energy of what leaves", "definition": "The energy of the products apart less that of the path's end. It includes the surface's relaxation afterwards, and no barrier to it was searched for.", "eV": {"r²SCAN+rVV10": 0.32, "HSE06-D3(BJ)": 0.17, "rev-vdW-DF2": 0.15, "RPBE": -0.23, "ωB97M-V": 0.26}, "agreement": "The slab's 4 methods with dispersion agree on the sign, and span 0.17 eV, or 53% of r²SCAN+rVV10's value. RPBE, without dispersion, has the opposite sign to r²SCAN+rVV10.", "zero_point_term_to_add_eV": {"r²SCAN+rVV10": -0.06}}, {"quantity": "reaction energy once the surface has settled", "definition": "The same equation's energy, with the surface after in the lowest form that a separate search found for the ligand on that atom. It was relaxed by DFT, at a cutoff of 570 eV throughout, and no path to it was calculated. This record's doubts don't cover that form. r²SCAN+rVV10 chose that product, and in RPBE the path's own is lower.", "eV": {"r²SCAN+rVV10": -0.77, "rev-vdW-DF2": -0.72, "RPBE": -0.49, "HSE06-D3(BJ)": -0.93, "ωB97M-V": -0.76}, "agreement": "The slab's 4 methods with dispersion agree on the sign, and span 0.21 eV, or 27% of r²SCAN+rVV10's value. RPBE, without dispersion, has the same sign as r²SCAN+rVV10."}], "notes": ["The bond H145–F144 is already made at the path's start, so the reagent is chemically bound there, and any barrier to that bond's forming is unknown.", "No rate is given, since the barrier or the vibrations that were calculated don't support one."], "states": {"about": "All of these are r²SCAN+rVV10's, unless a key names another method. An atom's number is its place in the cell, and a bonded neighbour is any atom within about 1.3 times the sum of the covalent radii, which at a saddle can be a mere contact. Energies count from the surface before the step, with any arriving gas far away. An imaginary wavenumber is from DFT's curvature along a direction that the optimiser's model gave, so its size is a lower limit. Stiff vibrations are the harmonic ones above 1300 cm⁻¹, of the atoms around the reacting bonds alone. A slab's gap and edges are those of the whole thin slab at its k-points, surface states and underside included, so they aren't the material's own. Where a molecule has no bound empty level, its LUMO is a state of its box. The dipole is the whole cell's, and is positive where its positive end is on top.", "in_order": [{"state": "the surface before the step", "is": "a minimum", "lengths_Å": {"F144–Zn131": 1.94}, "bonded_neighbours_Å": {"Zn131": "F139 1.92, F144 1.94, F122 2.08, F107 2.23, O117 2.01", "F144": "Zn131 1.94, Zn133 1.94"}, "bader_charges_e": {"Zn131": 1.46, "F144": -0.74}, "gap_eV": {"r²SCAN+rVV10": 1.79, "HSE06-D3(BJ)": 3.08}, "band_edges_from_the_vacuum_eV": {"r²SCAN+rVV10": {"highest_filled": -7.93, "lowest_empty": -6.14}, "HSE06-D3(BJ)": {"highest_filled": -8.88, "lowest_empty": -5.81}}, "dipole_e_Å": -0.04}, {"state": "the arriving gas", "is": "a molecule of HBr", "lengths_Å": {"H145–Br146": 1.42}, "stiff_vibrations_per_cm": [2637], "bonded_neighbours_Å": {"H145": "Br146 1.42", "Br146": "H145 1.42"}, "bader_charges_e": {"H145": 0.13, "Br146": -0.13}, "homo_lumo_gap_eV": {"r²SCAN+rVV10": 6.8, "HSE06-D3(BJ)": 7.32}}, {"state": "the adsorbed complex", "is": "a minimum off the path, the lowest that was found with the gas whole, which may lie at another site", "energy_eV": -0.44, "lengths_Å": {"H145–Br146": 1.45, "Br146–Zn131": 3.06, "H145–F143": 1.79}, "stiff_vibrations_per_cm": [2307], "bonded_neighbours_Å": {"Zn131": "F139 1.92, F144 1.93, F122 2.14, F107 2.29, O117 2.03", "F143": "Zn129 1.98, Zn134 1.99", "H145": "Br146 1.45", "Br146": "H145 1.45"}, "bader_charges_e": {"Zn131": 1.44, "F143": -0.75, "H145": 0.24, "Br146": -0.19, "sum over the atoms from the gas": 0.05}, "gap_eV": {"r²SCAN+rVV10": 1.8, "HSE06-D3(BJ)": 3.07}, "dipole_e_Å": 0.03}, {"state": "the path's start", "is": "a minimum", "energy_eV": -0.42, "lengths_Å": {"Br146–Zn131": 3.82, "H145–F144": 1.03, "H145–Br146": 1.87, "F144–Zn131": 2.15}, "other_bonds_since_the_reactants": "F106–Zn133 and Zn132–Br146 formed, and Zn133–F144 parted"}, {"state": "the saddle", "is": "a saddle", "energy_eV": -0.4, "lengths_Å": {"Br146–Zn131": 3.25, "H145–F144": 0.98, "H145–Br146": 2.03, "F144–Zn131": 2.46}, "angles_deg": {"H145–Br146–Zn131": 54, "F144–Zn131–Br146": 60, "Br146–H145–F144": 157, "Zn131–F144–H145": 89}, "imaginary_wavenumber_per_cm": 29, "stiff_vibrations_per_cm": [2912], "bonded_neighbours_Å": {"Zn131": "F139 1.88, F122 1.99, F107 2.15, O117 1.93", "F144": "H145 0.98, Zn133 2.26", "H145": "F144 0.98", "Br146": "Zn132 2.62, Zn115 2.86"}, "bader_charges_e": {"Zn131": 1.43, "F144": -0.76, "H145": 0.7, "Br146": -0.59}, "gap_eV": {"r²SCAN+rVV10": 1.83, "HSE06-D3(BJ)": 2.95}, "dipole_e_Å": 0.06, "other_bonds_since_the_reactants": "F106–Zn133, Zn115–Br146 and Zn132–Br146 formed"}, {"state": "the path's end", "is": "a minimum", "energy_eV": -1.03, "lengths_Å": {"Br146–Zn131": 2.52, "H145–F144": 0.94, "H145–Br146": 2.26, "F144–Zn131": 2.5}, "stiff_vibrations_per_cm": [3592], "bonded_neighbours_Å": {"Zn131": "F139 1.92, F122 2.10, F107 2.22, O117 2.00, Br146 2.52", "F144": "H145 0.94", "H145": "F144 0.94", "Br146": "Zn133 2.45, Zn131 2.52"}, "bader_charges_e": {"Zn131": 1.38, "F144": -0.76, "H145": 0.72, "Br146": -0.53}, "gap_eV": {"r²SCAN+rVV10": 1.81, "HSE06-D3(BJ)": 3.09}, "dipole_e_Å": 0.15, "other_bonds_since_the_reactants": "Zn133–Br146 formed, and Zn133–F144 parted"}, {"state": "the surface after the step", "is": "a minimum", "lengths_Å": {"Br146–Zn131": 2.42}, "bonded_neighbours_Å": {"Zn131": "F139 1.94, F122 2.09, F107 2.18, O117 2.02, Br146 2.42", "Br146": "Zn133 2.41, Zn131 2.42"}, "bader_charges_e": {"Zn131": 1.35, "Br146": -0.49}, "gap_eV": {"r²SCAN+rVV10": 1.79, "HSE06-D3(BJ)": 3.04}, "band_edges_from_the_vacuum_eV": {"r²SCAN+rVV10": {"highest_filled": -7.85, "lowest_empty": -6.06}, "HSE06-D3(BJ)": {"highest_filled": -8.77, "lowest_empty": -5.73}}, "dipole_e_Å": 0.01, "other_bonds_since_the_reactants": "Zn133–Br146 formed"}, {"state": "the leaving gas", "is": "a molecule of HF", "lengths_Å": {"H145–F144": 0.92}, "stiff_vibrations_per_cm": [4093], "bonded_neighbours_Å": {"F144": "H145 0.92", "H145": "F144 0.92"}, "bader_charges_e": {"F144": -0.72, "H145": 0.72}, "homo_lumo_gap_eV": {"r²SCAN+rVV10": 9.74, "HSE06-D3(BJ)": 10.74}}]}, "structures": {"about": "Positions in Å of the reacting groups and the atoms that hold them, with the vacuum along +z. The minima and saddles are r²SCAN+rVV10's. The slab is periodic in its plane, so two bonded atoms may be printed a cell apart.", "the path's start": "F107 -1.12 4.76 15.77; Zn115 3.51 5.53 16.38; O117 0.56 7.20 16.28; F122 1.67 4.58 16.55; Zn131 0.11 5.59 17.28; Zn132 4.61 2.93 17.70; Zn133 1.92 8.25 17.29; F139 -0.90 4.31 18.25; F144 1.19 6.59 18.85; H145 1.96 5.93 19.04; Br146 3.28 4.62 19.17", "the saddle": "F107 -1.17 4.72 15.79; Zn115 3.44 5.52 16.34; O117 0.57 7.19 16.31; F122 1.52 4.65 16.19; Zn131 0.13 5.57 17.27; Zn132 4.56 2.93 17.66; Zn133 1.94 8.28 17.31; F139 -0.87 4.34 18.27; F144 1.25 6.93 18.98; H145 1.90 6.20 19.11; Br146 2.70 4.36 18.84", "the path's end": "F107 -1.09 4.83 15.85; Zn115 3.49 5.53 16.19; O117 0.62 7.13 16.36; F122 1.86 4.48 16.85; Zn131 0.18 5.56 17.52; Zn132 4.62 2.83 17.47; Zn133 2.02 7.94 17.66; F139 -0.90 4.16 18.28; F144 -1.46 7.03 18.69; H145 -0.80 7.10 19.36; Br146 1.37 6.51 19.53"}, "notes_on_the_results": {"doubts": ["At the path's start H145–Br146 parted already. No saddle was located for that, and one may lie higher."]}, "run_times": ["search for a molecule's low forms with the learned potential OrbMol-v2, 2 runs (2 atoms): 9 to 16 s each on 8 vCPUs (AMD EPYC).", "search for the step's paths with the learned potential PET-MAD and D3(BJ) (146 atoms): 2,584 s on 16 vCPUs (Intel Xeon).", "r²SCAN+rVV10 relaxation, with the learned potential PET-MAD choosing the steps, 9 runs (144 to 146 atoms): 44 to 77 s each on 16 vCPUs (AMD EPYC, Intel Xeon).", "r²SCAN+rVV10 single point, with a search for lower electronic states, 12 runs (144 to 146 atoms): 62 to 501 s each on 16 vCPUs (AMD EPYC, Intel Xeon).", "r²SCAN+rVV10 relaxation of a molecule in the DFT code, with the learned potential PET-MAD choosing the steps, 3 runs (2 atoms): 12 to 35 s each on 8 vCPUs (AMD EPYC, Intel Xeon).", "r²SCAN+rVV10 single point of a molecule in the DFT code, with a search for lower electronic states, 5 runs (2 atoms): 13 to 46 s each on 8 vCPUs (AMD EPYC, Intel Xeon).", "r²SCAN+rVV10 search for saddles and their ends in the DFT code, with the learned potential PET-MAD choosing the steps (146 atoms): 842 s on 16 vCPUs (AMD EPYC).", "rev-vdW-DF2 single point of a molecule in the DFT code, with a search for lower electronic states, 4 runs (2 atoms): 14 to 19 s each on 8 vCPUs (AMD EPYC).", "RPBE single point of a molecule in the DFT code, with a search for lower electronic states, 4 runs (2 atoms): 8 to 9 s each on 8 vCPUs (AMD EPYC).", "HSE06-D3(BJ) single point of a molecule in the DFT code, with a search for lower electronic states, 4 runs (2 atoms): 13 to 21 s each on 8 vCPUs (AMD EPYC).", "ωB97M-V single point of a molecule in the DFT code, with a search for lower electronic states, 4 runs (2 atoms): 32 to 66 s each on 8 vCPUs (AMD EPYC).", "rev-vdW-DF2 single point, with a search for lower electronic states, 3 runs (144 atoms): 46 to 57 s each on 16 vCPUs (AMD EPYC).", "RPBE single point, with a search for lower electronic states, 3 runs (144 atoms): 33 to 38 s each on 16 vCPUs (AMD EPYC).", "HSE06-D3(BJ) single point, with a search for lower electronic states (144 atoms): 16 s on one H100.", "ωB97M-V single point, with a search for lower electronic states (144 atoms): 29 s on one H100.", "rev-vdW-DF2 single points on 4 structures in the DFT code, with a search for lower electronic states (146 atoms): 192 s on 16 vCPUs (AMD EPYC).", "RPBE single points on 4 structures in the DFT code, with a search for lower electronic states (146 atoms): 353 s on 16 vCPUs (Intel Xeon).", "HSE06-D3(BJ) single points on 4 structures in the DFT code, with a search for lower electronic states (146 atoms): 2,679 s on 16 vCPUs (Intel Xeon).", "ωB97M-V single points on 4 structures in the DFT code, with a search for lower electronic states (146 atoms): 11,618 s on 16 vCPUs (Intel Xeon).", "r²SCAN+rVV10 force constants by finite differences in the DFT code, 5 runs (144 to 146 atoms): 413 to 1,619 s each on 16 vCPUs (AMD EPYC, Intel Xeon).", "r²SCAN+rVV10 force constants by finite differences in the DFT code, 2 runs (2 atoms): 31 to 41 s each on 8 vCPUs (AMD EPYC).", "HSE06-D3(BJ) single point, with a search for lower electronic states, 2 runs (144 atoms): 15 to 16 s each on one H200.", "ωB97M-V single point, with a search for lower electronic states, 2 runs (144 atoms): 29 to 34 s each on one H200.", "search for low forms with the learned potential PET-MAD and D3(BJ) (144 atoms): 869 s on 16 vCPUs (Intel Xeon).", "r²SCAN+rVV10 relaxation of a molecule in the DFT code, with the learned potential OrbMol-v2 choosing the steps, 2 runs (2 atoms): 12 to 13 s each on 16 vCPUs (AMD EPYC)."]}